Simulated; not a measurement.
{"formula": "Ba4NiRe2O12", "space_group": "R-3m", "property": "band gap", "method": {"name": "HSE06, without phonons or spin–orbit coupling, but for the values that name the coupling", "program": "dft", "known_error": "In our tests on 44 magnetic insulators of 3d metals, HSE06 missed the measured gap, mostly an edge of absorption, by 0.7 eV on average, and was usually too wide."}, "notes": ["Excitations within a partly filled d shell can absorb light far below this gap.", "That is with the moments along c, and is only an estimate, since a magnet's band edges may be other states in the two methods.", "Coordinates of k are in the reciprocal axes of the conventional cell.", "The remaining notes are on the crystal's structure and ground state.", "r²SCAN+U can choose the wrong magnetic order, or give one to a crystal that really has none."], "caution": "The crystal's structure or ground state is in some doubt; see the notes after the results.", "structure": {"cell": {"a": 5.701, "c": 27.75}, "sites": [["Ba", "6c", 0, 0, 0.1305], ["Ba", "6c", 0, 0, 0.292], ["Ni", "3a", 0, 0, 0], ["Re", "6c", 0, 0, 0.4189], ["O", "18h", 0.1562, 0.8438, 0.454], ["O", "18h", 0.1577, 0.8423, 0.6231]], "relaxed_in": "r²SCAN+U (U = 2.4 eV on Ni)", "starting_structure": "a calculated one from the Open Quantum Materials Database"}, "values": {"band_gap_eV": 3.39, "gap_type": "direct", "valence_top_at": "zone-boundary point k = (0.5, 0, 0.5)", "conduction_bottom_at": "zone-boundary point k = (0.5, 0, 0.5)", "least_direct_gap_eV": 3.39, "band_gap_with_spin_orbit_eV": 3.35, "sizes_of_the_largest_moments_within_atomic_spheres_μB": {"Ni": 1.75}}, "ground_state": {"method": "r²SCAN+U", "program": "dft", "energy_above_hull_meV_per_atom": 0, "band_gap_eV": 2.46, "band_gap_with_spin_orbit_eV": 2.42, "magnetic_order": "ferromagnetic", "kind_of_order_is_decided_in_this_method": false}, "notes_on_the_results": {"notes": ["Both edges belong to the majority spin.", "The conduction bands are as low at a point near k = (0, 0.52, 0.17), to within 0.01 eV.", "The gap with spin–orbit coupling is HSE06's, less the 0.04 eV that the coupling takes from the gap in r²SCAN+U on this structure.", "The remaining notes are on the crystal's structure and ground state.", "The magnetic order is undecided, since the lowest states are too close to rank with confidence."]}, "run_times": {"this_property": ["HSE06 single point with band energies (19 atoms, 32 k-points, bands at 1 k-point, spin-polarised): 20 s on 16 vCPUs (AMD EPYC)."]}}